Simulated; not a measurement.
{"material": "amorphous Ti₆₅Ga₁₃La₁₂Hf₁₀ oxide", "family": "optical oxide films and glasses", "design": {"base": "Ti", "second": "Ga", "second_percent": 13, "third": "La", "third_percent": 12, "fourth": "Hf", "fourth_percent": 10}, "nominal_atomic_percent": {"Ga": 4.52, "Hf": 3.48, "La": 4.17, "O": 65.22, "Ti": 22.61}, "method": "One cell of this glass, which learned potentials quenched from the melt and DFT then relaxed. One cell's values scatter about the glass's. Springs kept the hot anions from pairing. So fast a quench leaves more disorder than a real glass has, and the composition may really crystallise or unmix. VASP then calculated the cells in r²SCAN+rVV10 at one k-point, without spin. A cell counts as relaxed if no force is over 0.15 eV/Å. A learned potential proposes how the ions follow a strain or a field, and directions in which it slides are pinned. That can leave one cell's modulus a fifth too high. The moduli are Voigt's averages, an upper bound. Neighbours are counted within 1.32 times the cation's usual distance to its three nearest anions, and their means are over the cations. The mean bond length averages each kind of bond's median. The formation energy is from the elements' crystals and molecules, whose runs had their own cutoff and k-meshes, with no correction. The electrons' responses are plain r²SCAN's. The spectrum is of independent electrons on a finer mesh, with the empty bands raised by HSE06's shift. Tauc's line is fitted where α is 30,000 to 200,000 per cm, and no gap is given where it ends well below the cells' lowest transitions. The index is at 633 nm, from ε∞ in a finite field, with that spectrum's dispersion.", "check_against_measurements": {"summary": "Against measurements on dense films and bulk glasses of oxides and oxynitrides, this method's mean error, and its root-mean-square error in a change, were: density 1% low and 5% (45 cases); Young's modulus 18% low and 21% (29 cases); index 1% high and 3% (34 cases); dielectric constant κ 3% low and 37% (76 cases); Tauc gap 13% low and 23% (31 cases, and 1 with no value). Over amorphous materials of all sorts, they were 1% high and 2% for 50 bond lengths, and 1% high and 13% for 53 coordination numbers. No formation energy or thermal conductivity was compared.", "properties": {"density": {"bar": "met", "least_change_taken_as_resolved": "12%"}, "Young's modulus": {"bar": "missed, with an error in a change of 21% (23% among films), against a bar of 11% and 64% for predicting no change", "least_change_taken_as_resolved": "26%"}, "refractive index": {"bar": "missed, with an error in a change of 4.1% among films, against a bar of 3.5% and 19% for predicting no change", "least_change_taken_as_resolved": "7%"}, "dielectric constant κ": {"bar": "missed, with an error in a change of 37% (45% among films), against a bar of 15% and 90% for predicting no change", "least_change_taken_as_resolved": "57%"}, "Tauc gap": {"bar": "missed, with an error in a change of 23%, against a bar of 9% and 39% for predicting no change", "least_change_taken_as_resolved": "26%"}, "mean bond length": {"bar": "missed, with an error in a change of 2.7% among films, against a bar of 2% and 22% for predicting no change", "least_change_taken_as_resolved": "4%"}, "mean coordination number": {"bar": "missed, with an error in a change of 13% (15% among films), against a bar of 10% and 69% for predicting no change", "least_change_taken_as_resolved": "17%"}}}, "atoms_in_the_cell": {"Ga": 4, "Hf": 4, "La": 4, "O": 66, "Ti": 23}, "density_g_per_cm3": 5.231, "youngs_modulus_gpa": 145.376, "mean_coordination": 6.0, "mean_bond_length_angstrom": 2.051, "formation_energy_ev_per_atom": -3.314, "bulk_modulus_gpa": 118.441, "shear_modulus_gpa": 56.111, "failures": [], "structure_from_the_learned_potential": {"cubic_cell_side_angstrom": 10.551, "positions_angstrom": {"Ga": [[0.15, 6.904, 6.838], [2.833, 8.281, 3.607], [9.739, 2.243, 0.975], [3.675, 8.416, 0.352]], "Hf": [[3.951, 1.05, 9.06], [3.73, 0.778, 2.353], [4.55, 6.449, 5.602], [2.703, 8.822, 7.767]], "La": [[8.07, 2.227, 6.968], [2.279, 3.713, 1.093], [6.38, 8.872, 9.704], [2.215, 1.489, 5.615]], "O": [[6.731, 9.14, 4.952], [1.901, 0.107, 1.519], [0.254, 6.183, 5.076], [3.517, 4.474, 4.961], [8.186, 8.043, 8.328], [3.823, 0.196, 7.05], [3.67, 1.78, 0.409], [2.735, 6.792, 4.732], [2.552, 10.187, 3.806], [2.005, 10.44, 9.183], [4.676, 7.94, 3.852], [0.334, 8.296, 8.228], [1.282, 4.425, 8.63], [0.668, 1.953, 10.326], [7.216, 8.256, 2.284], [6.689, 6.926, 6.539], [8.242, 6.582, 4.288], [8.736, 3.972, 5.488], [0.507, 8.543, 0.385], [9.926, 10.309, 9.193], [9.407, 9.339, 3.522], [9.859, 6.735, 2.266], [6.954, 4.36, 7.524], [1.172, 5.781, 0.103], [5.925, 0.784, 9.865], [5.039, 2.56, 8.113], [9.996, 0.292, 1.556], [5.103, 7.256, 0.549], [4.195, 8.326, 6.48], [1.976, 6.751, 7.208], [9.591, 8.22, 5.987], [9.173, 6.461, 10.27], [5.758, 5.495, 4.33], [8.657, 10.399, 6.692], [4.227, 5.436, 7.462], [5.527, 2.067, 2.306], [9.611, 4.141, 0.483], [0.228, 2.796, 2.395], [0.86, 3.523, 4.974], [6.08, 3.737, 10.299], [4.975, 0.178, 4.044], [4.682, 9.646, 1.589], [8.405, 9.115, 0.218], [2.483, 2.249, 8.051], [0.939, 8.288, 3.355], [6.344, 9.618, 7.422], [2.886, 7.437, 9.401], [6.232, 1.185, 5.86], [8.743, 4.215, 2.991], [1.412, 9.795, 6.47], [1.586, 5.379, 2.698], [7.003, 5.557, 1.534], [4.39, 4.719, 1.988], [0.357, 1.011, 4.244], [7.088, 0.157, 2.597], [8.428, 1.701, 4.381], [8.002, 1.926, 0.706], [3.864, 4.844, 9.903], [6.327, 3.251, 4.287], [4.144, 9.484, 9.364], [0.087, 1.453, 7.133], [2.713, 7.716, 1.744], [3.203, 2.541, 3.289], [9.501, 5.819, 7.785], [6.355, 6.123, 9.272], [9.572, 3.357, 8.66]], "Ti": [[0.644, 10.242, 3.071], [8.421, 9.691, 2.011], [7.631, 4.836, 4.371], [0.759, 2.48, 8.509], [5.441, 5.51, 0.583], [5.846, 9.077, 3.074], [6.642, 1.429, 4.016], [9.584, 8.236, 9.652], [0.803, 10.454, 10.513], [5.367, 4.215, 8.531], [5.255, 10.115, 6.036], [1.035, 6.992, 1.458], [7.53, 6.12, 7.914], [9.758, 7.521, 4.126], [10.161, 4.967, 9.375], [10.325, 10.039, 7.334], [8.765, 5.448, 1.475], [7.709, 8.741, 6.412], [6.268, 2.078, 0.546], [2.74, 5.767, 8.661], [9.942, 2.855, 4.034], [1.74, 5.196, 4.456], [4.683, 3.882, 3.596]]}}, "structure_relaxed_by_dft": {"cubic_cell_side_angstrom": 10.556, "positions_angstrom": {"Ga": [[0.146, 6.906, 6.836], [2.835, 8.296, 3.638], [9.746, 2.248, 0.995], [3.685, 8.422, 0.364]], "Hf": [[3.953, 1.042, 9.068], [3.734, 0.777, 2.363], [4.552, 6.432, 5.615], [2.707, 8.824, 7.778]], "La": [[8.074, 2.242, 6.951], [2.288, 3.702, 1.101], [6.383, 8.865, 9.704], [2.209, 1.506, 5.63]], "O": [[6.748, 9.139, 4.934], [1.891, 0.128, 1.533], [0.26, 6.202, 5.066], [3.53, 4.493, 4.956], [8.195, 8.038, 8.33], [3.835, 0.185, 7.06], [3.679, 1.777, 0.418], [2.736, 6.795, 4.752], [2.552, 10.21, 3.814], [2.018, 10.434, 9.212], [4.682, 7.936, 3.866], [0.339, 8.298, 8.222], [1.277, 4.402, 8.656], [0.65, 1.942, 10.328], [7.229, 8.244, 2.271], [6.676, 6.933, 6.537], [8.256, 6.582, 4.281], [8.752, 3.983, 5.483], [0.501, 8.55, 0.393], [9.946, 10.292, 9.19], [9.403, 9.352, 3.528], [9.877, 6.763, 2.271], [6.933, 4.363, 7.506], [1.204, 5.81, 0.069], [5.936, 0.779, 9.869], [5.024, 2.553, 8.109], [9.992, 0.295, 1.563], [5.115, 7.259, 0.558], [4.186, 8.32, 6.475], [1.976, 6.75, 7.229], [9.588, 8.239, 5.988], [9.202, 6.466, 10.289], [5.767, 5.491, 4.325], [8.645, 10.406, 6.713], [4.211, 5.432, 7.475], [5.53, 2.057, 2.324], [9.63, 4.142, 0.486], [0.26, 2.807, 2.396], [0.869, 3.541, 4.974], [6.06, 3.713, 10.295], [4.979, 0.164, 4.038], [4.678, 9.653, 1.589], [8.407, 9.136, 0.206], [2.465, 2.215, 8.066], [0.943, 8.32, 3.381], [6.33, 9.602, 7.412], [2.889, 7.458, 9.416], [6.252, 1.157, 5.845], [8.775, 4.233, 2.992], [1.423, 9.812, 6.477], [1.587, 5.401, 2.691], [7.02, 5.531, 1.52], [4.407, 4.708, 1.979], [0.354, 1.025, 4.259], [7.079, 0.133, 2.587], [8.44, 1.718, 4.344], [7.991, 1.951, 0.769], [3.879, 4.876, 9.912], [6.338, 3.244, 4.296], [4.157, 9.488, 9.354], [0.064, 1.461, 7.126], [2.708, 7.74, 1.765], [3.2, 2.55, 3.287], [9.497, 5.818, 7.79], [6.367, 6.102, 9.285], [9.558, 3.356, 8.66]], "Ti": [[0.638, 10.263, 3.086], [8.422, 9.686, 2.007], [7.639, 4.852, 4.367], [0.734, 2.481, 8.508], [5.451, 5.508, 0.572], [5.856, 9.058, 3.076], [6.652, 1.419, 4.004], [9.595, 8.259, 9.65], [0.812, 10.464, 10.534], [5.355, 4.211, 8.521], [5.235, 10.103, 6.018], [1.046, 6.993, 1.452], [7.526, 6.119, 7.909], [9.774, 7.546, 4.119], [10.156, 4.965, 9.385], [10.329, 10.037, 7.317], [8.784, 5.46, 1.48], [7.7, 8.754, 6.417], [6.256, 2.073, 0.552], [2.717, 5.778, 8.697], [9.954, 2.877, 4.027], [1.751, 5.207, 4.456], [4.699, 3.88, 3.592]]}}, "run_times": ["melt and quench on the learned potential PET-MAD-S 1.6 (with VASP's single points, to correct its pressure), 6 runs (101 to 103 atoms): 7,504 to 7,943 s each on 4 vCPUs (AMD EPYC).", "r²SCAN+rVV10 relaxation in VASP, 6 runs (101 to 103 atoms): 830 to 10,174 s each on 16 vCPUs (AMD EPYC, Intel Xeon).", "r²SCAN response to a field in VASP, 4 runs (101 to 103 atoms): 1,297 to 3,563 s each on 16 vCPUs (AMD EPYC, Intel Xeon).", "r²SCAN response to a field in VASP (again, by damped steps, as the Born charges had missed their sum rule) (101 atoms): 3,183 s on 16 vCPUs (AMD EPYC).", "r²SCAN+rVV10 force constants in VASP, 4 runs (101 to 103 atoms): 1,189 to 2,107 s each on 16 vCPUs (AMD EPYC, Intel Xeon).", "r²SCAN+rVV10 elastic constants in VASP, 6 runs (101 to 103 atoms): 2,240 to 5,141 s each on 16 vCPUs (AMD EPYC, Intel Xeon).", "HSE06 levels in VASP, 4 runs (101 to 103 atoms): 317 to 646 s each on 16 vCPUs (AMD EPYC).", "r²SCAN optical spectrum in VASP, 4 runs (101 to 103 atoms): 819 to 1,169 s each on 16 vCPUs (AMD EPYC, Intel Xeon)."]}